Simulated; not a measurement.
{"material": "amorphous In₀.₇Ti₀.₃O₁N₀.₄₃ on 4H-SiC", "family": "amorphous insulators on GaN and silicon carbide", "design": {"channel": "4H-SiC", "host": "In", "guest": "Ti", "share": 0.3, "nitrogen": 0.3}, "what": "one periodic stack of amorphous In₀.₇Ti₀.₃O₁N₀.₄₃ and 4H-SiC(0001), with two interfaces", "formula": "In33Ti14C120H24N23O55Si120", "method": "Quenched from the melt with the learned potential PET-MAD, and partly relaxed in r²SCAN with the channel's inner planes held. The barriers use this stack's line-up, HSE06 edges for the channel, and dielectric-dependent PBE0 edges for the vibrating glass. The channel is two mirrored halves, whose backs are capped with hydrogen and face each other across a gap.", "check_against_measurements": {"summary": "Barriers for holes were compared with 18 photoemission values from three groups, mostly of simple oxides on GaN. A change of insulator within one group's values was 0.63 eV off, against 1.03 eV for predicting no change, but among the metal oxides alone it was hardly better than predicting no change. Barriers for electrons failed the same check (1.6 eV off, no better than no change), and oxynitrides, the interface's own dipole and the other properties are unchecked.", "properties": {"barrier for holes": {"bar": "missed, with an error in a change of 0.63 eV, where 0.5 was allowed and predicting no change gives 1.03", "least_change_taken_as_resolved": "0.65 eV"}}, "failed": {"barrier for electrons": "an error in a change of 1.63 eV, against a bar of 0.50 and 1.60 for predicting no change"}}, "caveats": ["By our own rule, a cell is partly crystallised if its cations' strongest Bragg peak is over half a perfect crystal's. Glassy ones have 0.15 to 0.4 of it, and some lie between.", "The hybrid's gaps of these glasses can miss those of real films by about 2 eV either way. Silica's is 9.9 eV against a measured 8.9 (Afanas'ev and Stesmans, 2000), and MgO's barriers on GaN are 2.3 eV for holes and 0.1 for electrons, against a measured 1.2 and 2.8 (Supardan and colleagues, 2019)."], "caution": "Some of these results are doubtful; see the notes after them.", "quench_ps": 13.8, "partly_crystallised": false, "strongest_bragg_peak_of_the_cations": 0.291, "barriers_ev": {"electrons": -1.811, "holes": 1.119}, "r2scan_gap_at_one_k_point_ev": 1.033, "largest_force_left_ev_angstrom": 0.124, "structure_from_learned_potential": {"lattice_angstrom": [[9.228, 5.328, 0.0], [-9.228, 5.328, 0.0], [0.0, 0.0, 46.929]], "sites_fractional": [["Si", 0.9955, 0.5046, 0.5832], ["Si", 0.1614, 0.8338, 0.5864], ["Si", 0.9977, 0.0011, 0.5827], ["Si", 0.1565, 0.3309, 0.5851], ["Si", 0.3296, 0.6671, 0.5838], ["Si", 0.3305, 0.1686, 0.5861], ["Si", 0.496, 0.5004, 0.5851], ["Si", 0.6656, 0.8382, 0.5836], ["Si", 0.4982, 0.0012, 0.585], ["Si", 0.6645, 0.3327, 0.5852], ["Si", 0.8282, 0.6689, 0.5835], ["Si", 0.8281, 0.1687, 0.5814], ["C", 0.1646, 0.6702, 0.5709], ["C", 0.3296, 0.0006, 0.5723], ["C", 0.1651, 0.1679, 0.5709], ["C", 0.3282, 0.4988, 0.5713], ["C", 0.4972, 0.8344, 0.5708], ["C", 0.4974, 0.3336, 0.5718], ["C", 0.6619, 0.6686, 0.5707], ["C", 0.832, 0.0025, 0.5698], ["C", 0.6613, 0.1666, 0.5698], ["C", 0.8278, 0.5013, 0.5705], ["C", 0.9978, 0.8338, 0.5707], ["C", 0.9951, 0.3362, 0.57], ["Si", 0.1665, 0.6678, 0.5306], ["Si", 0.3324, 0.0001, 0.5313], ["Si", 0.1671, 0.1672, 0.5307], ["Si", 0.3324, 0.4996, 0.5309], ["Si", 0.4994, 0.8335, 0.5305], ["Si", 0.4994, 0.3331, 0.5311], ["Si", 0.6655, 0.6667, 0.5305], ["Si", 0.8331, 0.0002, 0.5299], ["Si", 0.6652, 0.1667, 0.5301], ["Si", 0.8319, 0.4999, 0.5304], ["Si", 0.0003, 0.8333, 0.5305], ["Si", 0.9996, 0.3342, 0.5301], ["C", 0.1667, 0.5, 0.517], ["C", 0.3333, 0.8333, 0.517], ["C", 0.1667, 1.0, 0.517], ["C", 0.3333, 0.3333, 0.517], ["C", 0.5, 0.6667, 0.517], ["C", 0.5, 0.1667, 0.517], ["C", 0.6667, 0.5, 0.517], ["C", 0.8333, 0.8333, 0.517], ["C", 0.6667, 1.0, 0.517], ["C", 0.8333, 0.3333, 0.517], ["C", 0.0, 0.6667, 0.517], ["C", 0.0, 0.1667, 0.517], ["Si", 0.1667, 0.5, 0.4766], ["Si", 0.3333, 0.8333, 0.4766], ["Si", 0.1667, 1.0, 0.4766], ["Si", 0.3333, 0.3333, 0.4766], ["Si", 0.5, 0.6667, 0.4766], ["Si", 0.5, 0.1667, 0.4766], ["Si", 0.6667, 0.5, 0.4766], ["Si", 0.8333, 0.8333, 0.4766], ["Si", 0.6667, 1.0, 0.4766], ["Si", 0.8333, 0.3333, 0.4766], ["Si", 0.0, 0.6667, 0.4766], ["Si", 0.0, 0.1667, 0.4766], ["C", 0.1667, 0.6667, 0.4632], ["C", 0.3333, 0.0, 0.4632], ["C", 0.1667, 0.1667, 0.4632], ["C", 0.3333, 0.5, 0.4632], ["C", 0.5, 0.8333, 0.4632], ["C", 0.5, 0.3333, 0.4632], ["C", 0.6667, 0.6667, 0.4632], ["C", 0.8333, 0.0, 0.4632], ["C", 0.6667, 0.1667, 0.4632], ["C", 0.8333, 0.5, 0.4632], ["C", 0.0, 0.8333, 0.4632], ["C", 0.0, 0.3333, 0.4632], ["Si", 0.1667, 0.6667, 0.423], ["Si", 0.3333, 0.0, 0.423], ["Si", 0.1667, 0.1667, 0.423], ["Si", 0.3333, 0.5, 0.423], ["Si", 0.5, 0.8333, 0.423], ["Si", 0.5, 0.3333, 0.423], ["Si", 0.6667, 0.6667, 0.423], ["Si", 0.8333, 0.0, 0.423], ["Si", 0.6667, 0.1667, 0.423], ["Si", 0.8333, 0.5, 0.423], ["Si", 0.0, 0.8333, 0.423], ["Si", 0.0, 0.3333, 0.423], ["C", 1.0, 0.5, 0.4097], ["C", 0.1667, 0.8333, 0.4097], ["C", 0.0, 0.0, 0.4097], ["C", 0.1667, 0.3333, 0.4097], ["C", 0.3333, 0.6667, 0.4097], ["C", 0.3333, 0.1667, 0.4097], ["C", 0.5, 0.5, 0.4097], ["C", 0.6667, 0.8333, 0.4097], ["C", 0.5, 1.0, 0.4097], ["C", 0.6667, 0.3333, 0.4097], ["C", 0.8333, 0.6667, 0.4097], ["C", 0.8333, 0.1667, 0.4097], ["Si", 1.0, 0.5, 0.3693], ["Si", 0.1667, 0.8333, 0.3693], ["Si", 0.0, 0.0, 0.3693], ["Si", 0.1667, 0.3333, 0.3693], ["Si", 0.3333, 0.6667, 0.3693], ["Si", 0.3333, 0.1667, 0.3693], ["Si", 0.5, 0.5, 0.3693], ["Si", 0.6667, 0.8333, 0.3693], ["Si", 0.5, 1.0, 0.3693], ["Si", 0.6667, 0.3333, 0.3693], ["Si", 0.8333, 0.6667, 0.3693], ["Si", 0.8333, 0.1667, 0.3693], ["C", 0.1667, 0.6667, 0.3559], ["C", 0.3333, 0.0, 0.3559], ["C", 0.1667, 0.1667, 0.3559], ["C", 0.3333, 0.5, 0.3559], ["C", 0.5, 0.8333, 0.3559], ["C", 0.5, 0.3333, 0.3559], ["C", 0.6667, 0.6667, 0.3559], ["C", 0.8333, 0.0, 0.3559], ["C", 0.6667, 0.1667, 0.3559], ["C", 0.8333, 0.5, 0.3559], ["C", 0.0, 0.8333, 0.3559], ["C", 0.0, 0.3333, 0.3559], ["H", 0.1667, 0.6667, 0.3331], ["H", 0.3333, 0.0, 0.3331], ["H", 0.1667, 0.1667, 0.3331], ["H", 0.3333, 0.5, 0.3331], ["H", 0.5, 0.8333, 0.3331], ["H", 0.5, 0.3333, 0.3331], ["H", 0.6667, 0.6667, 0.3331], ["H", 0.8333, 0.0, 0.3331], ["H", 0.6667, 0.1667, 0.3331], ["H", 0.8333, 0.5, 0.3331], ["H", 0.0, 0.8333, 0.3331], ["H", 0.0, 0.3333, 0.3331], ["Si", 0.9966, 0.4967, 0.9999], ["Si", 0.1612, 0.8293, 0.9998], ["Si", 0.9948, 0.9946, 0.9997], ["Si", 0.1658, 0.3296, 0.9976], ["Si", 0.3263, 0.663, 0.0011], ["Si", 0.3331, 0.1636, 0.9994], ["Si", 0.4971, 0.5011, 0.9983], ["Si", 0.6661, 0.8337, 0.0003], ["Si", 0.4946, 0.9978, 0.9984], ["Si", 0.6635, 0.3316, 0.9997], ["Si", 0.8276, 0.6629, 0.0009], ["Si", 0.8291, 0.1651, 0.0014], ["C", 0.1611, 0.6639, 0.0141], ["C", 0.3294, 0.9964, 0.0131], ["C", 0.1649, 0.1639, 0.0123], ["C", 0.3298, 0.4965, 0.0126], ["C", 0.4969, 0.832, 0.0127], ["C", 0.4974, 0.334, 0.0126], ["C", 0.6624, 0.6652, 0.0133], ["C", 0.831, 0.9988, 0.014], ["C", 0.661, 0.1639, 0.0135], ["C", 0.8305, 0.497, 0.0134], ["C", 0.9956, 0.8294, 0.0137], ["C", 0.0002, 0.3318, 0.0128], ["Si", 0.1654, 0.6662, 0.0538], ["Si", 0.3328, 0.9994, 0.0533], ["Si", 0.1665, 0.1665, 0.0529], ["Si", 0.3326, 0.4988, 0.0531], ["Si", 0.4996, 0.8336, 0.0532], ["Si", 0.4995, 0.3337, 0.0531], ["Si", 0.6656, 0.6662, 0.0535], ["Si", 0.833, 0.9997, 0.0538], ["Si", 0.6651, 0.166, 0.0535], ["Si", 0.8329, 0.4993, 0.0536], ["Si", 0.9996, 0.8328, 0.0536], ["Si", 0.0008, 0.3334, 0.0533], ["C", 0.1667, 0.5, 0.067], ["C", 0.3333, 0.8333, 0.067], ["C", 0.1667, 1.0, 0.067], ["C", 0.3333, 0.3333, 0.067], ["C", 0.5, 0.6667, 0.067], ["C", 0.5, 0.1667, 0.067], ["C", 0.6667, 0.5, 0.067], ["C", 0.8333, 0.8333, 0.067], ["C", 0.6667, 1.0, 0.067], ["C", 0.8333, 0.3333, 0.067], ["C", 0.0, 0.6667, 0.067], ["C", 0.0, 0.1667, 0.067], ["Si", 0.1667, 0.5, 0.1073], ["Si", 0.3333, 0.8333, 0.1073], ["Si", 0.1667, 1.0, 0.1073], ["Si", 0.3333, 0.3333, 0.1073], ["Si", 0.5, 0.6667, 0.1073], ["Si", 0.5, 0.1667, 0.1073], ["Si", 0.6667, 0.5, 0.1073], ["Si", 0.8333, 0.8333, 0.1073], ["Si", 0.6667, 1.0, 0.1073], ["Si", 0.8333, 0.3333, 0.1073], ["Si", 0.0, 0.6667, 0.1073], ["Si", 0.0, 0.1667, 0.1073], ["C", 0.1667, 0.6667, 0.1207], ["C", 0.3333, 0.0, 0.1207], ["C", 0.1667, 0.1667, 0.1207], ["C", 0.3333, 0.5, 0.1207], ["C", 0.5, 0.8333, 0.1207], ["C", 0.5, 0.3333, 0.1207], ["C", 0.6667, 0.6667, 0.1207], ["C", 0.8333, 0.0, 0.1207], ["C", 0.6667, 0.1667, 0.1207], ["C", 0.8333, 0.5, 0.1207], ["C", 0.0, 0.8333, 0.1207], ["C", 0.0, 0.3333, 0.1207], ["Si", 0.1667, 0.6667, 0.161], ["Si", 0.3333, 0.0, 0.161], ["Si", 0.1667, 0.1667, 0.161], ["Si", 0.3333, 0.5, 0.161], ["Si", 0.5, 0.8333, 0.161], ["Si", 0.5, 0.3333, 0.161], ["Si", 0.6667, 0.6667, 0.161], ["Si", 0.8333, 0.0, 0.161], ["Si", 0.6667, 0.1667, 0.161], ["Si", 0.8333, 0.5, 0.161], ["Si", 0.0, 0.8333, 0.161], ["Si", 0.0, 0.3333, 0.161], ["C", 1.0, 0.5, 0.1743], ["C", 0.1667, 0.8333, 0.1743], ["C", 0.0, 0.0, 0.1743], ["C", 0.1667, 0.3333, 0.1743], ["C", 0.3333, 0.6667, 0.1743], ["C", 0.3333, 0.1667, 0.1743], ["C", 0.5, 0.5, 0.1743], ["C", 0.6667, 0.8333, 0.1743], ["C", 0.5, 1.0, 0.1743], ["C", 0.6667, 0.3333, 0.1743], ["C", 0.8333, 0.6667, 0.1743], ["C", 0.8333, 0.1667, 0.1743], ["Si", 1.0, 0.5, 0.2146], ["Si", 0.1667, 0.8333, 0.2146], ["Si", 0.0, 0.0, 0.2146], ["Si", 0.1667, 0.3333, 0.2146], ["Si", 0.3333, 0.6667, 0.2146], ["Si", 0.3333, 0.1667, 0.2146], ["Si", 0.5, 0.5, 0.2146], ["Si", 0.6667, 0.8333, 0.2146], ["Si", 0.5, 1.0, 0.2146], ["Si", 0.6667, 0.3333, 0.2146], ["Si", 0.8333, 0.6667, 0.2146], ["Si", 0.8333, 0.1667, 0.2146], ["C", 0.1667, 0.6667, 0.2281], ["C", 0.3333, 0.0, 0.2281], ["C", 0.1667, 0.1667, 0.2281], ["C", 0.3333, 0.5, 0.2281], ["C", 0.5, 0.8333, 0.2281], ["C", 0.5, 0.3333, 0.2281], ["C", 0.6667, 0.6667, 0.2281], ["C", 0.8333, 0.0, 0.2281], ["C", 0.6667, 0.1667, 0.2281], ["C", 0.8333, 0.5, 0.2281], ["C", 0.0, 0.8333, 0.2281], ["C", 0.0, 0.3333, 0.2281], ["H", 0.1667, 0.6667, 0.2509], ["H", 0.3333, 0.0, 0.2509], ["H", 0.1667, 0.1667, 0.2509], ["H", 0.3333, 0.5, 0.2509], ["H", 0.5, 0.8333, 0.2509], ["H", 0.5, 0.3333, 0.2509], ["H", 0.6667, 0.6667, 0.2509], ["H", 0.8333, 0.0, 0.2509], ["H", 0.6667, 0.1667, 0.2509], ["H", 0.8333, 0.5, 0.2509], ["H", 0.0, 0.8333, 0.2509], ["H", 0.0, 0.3333, 0.2509], ["In", 0.2118, 0.0965, 0.7563], ["In", 0.0337, 0.5189, 0.8778], ["O", 0.3191, 0.0381, 0.7237], ["O", 0.2421, 0.5526, 0.7205], ["O", 0.1995, 0.9877, 0.85], ["N", 0.4974, 0.4422, 0.7813], ["N", 0.6869, 0.9242, 0.8557], ["Ti", 0.4023, 0.7005, 0.7048], ["O", 0.6135, 0.5923, 0.8957], ["O", 0.942, 0.3246, 0.7245], ["In", 0.6754, 0.2588, 0.8459], ["In", 0.6767, 0.0016, 0.938], ["N", 0.5598, 0.1853, 0.8062], ["O", 0.8227, 0.1678, 0.9669], ["O", 0.9674, 0.31, 0.7811], ["N", 0.0614, 0.6504, 0.7286], ["N", 0.3755, 0.8682, 0.8118], ["O", 0.9895, 0.4912, 0.9646], ["N", 0.668, 0.3167, 0.6218], ["In", 0.0739, 0.8545, 0.8854], ["N", 0.0409, 0.8321, 0.6813], ["In", 0.0498, 0.9986, 0.8189], ["O", 0.4442, 0.2505, 0.9118], ["O", 0.4593, 0.6428, 0.6734], ["O", 0.8841, 0.1102, 0.9162], ["N", 0.8684, 0.7969, 0.8051], ["In", 0.8665, 0.6113, 0.8228], ["O", 0.0595, 0.0925, 0.6777], ["O", 0.6707, 0.4635, 0.8478], ["Ti", 0.6633, 0.8327, 0.7396], ["In", 0.9458, 0.6512, 0.6491], ["O", 0.8216, 0.6767, 0.6182], ["O", 0.9906, 0.5168, 0.6177], ["O", 0.8174, 0.1663, 0.6166], ["O", 0.6205, 0.3763, 0.7294], ["O", 0.816, 0.654, 0.9661], ["In", 0.0464, 0.5257, 0.7659], ["O", 0.0177, 0.137, 0.8432], ["N", 0.4929, 0.0033, 0.9613], ["O", 0.8497, 0.0327, 0.7279], ["In", 0.3321, 0.8193, 0.9378], ["O", 0.6109, 0.1455, 0.7462], ["O", 0.6814, 0.856, 0.6186], ["N", 0.1505, 0.8297, 0.6241], ["O", 0.2677, 0.5935, 0.7791], ["Ti", 0.7705, 0.5663, 0.8864], ["N", 0.5675, 0.16, 0.68], ["O", 0.1623, 0.0618, 0.9021], ["In", 0.8604, 0.0288, 0.6445], ["O", 0.2946, 0.7897, 0.6875], ["N", 0.4963, 0.5021, 0.6218], ["O", 0.786, 0.859, 0.6734], ["In", 0.209, 0.2896, 0.6982], ["O", 0.1533, 0.7384, 0.9093], ["Ti", 0.0534, 0.4929, 0.7049], ["Ti", 0.3302, 0.4444, 0.7706], ["N", 0.1679, 0.326, 0.9597], ["Ti", 0.9242, 0.8998, 0.7014], ["In", 0.1543, 0.012, 0.6463], ["In", 0.6745, 0.6842, 0.9375], ["O", 0.1285, 0.4516, 0.9085], ["O", 0.9939, 0.9969, 0.6178], ["In", 0.6923, 0.8243, 0.8184], ["O", 0.8145, 0.1668, 0.668], ["O", 0.564, 0.8891, 0.7155], ["O", 0.6785, 0.841, 0.9653], ["In", 0.3357, 0.8381, 0.6436], ["Ti", 0.6482, 0.1586, 0.6425], ["N", 0.4766, 0.6478, 0.8317], ["In", 0.7251, 0.1351, 0.7099], ["Ti", 0.5326, 0.1918, 0.9393], ["N", 0.862, 0.5322, 0.7814], ["O", 0.4986, 0.6397, 0.7343], ["Ti", 0.1612, 0.8338, 0.7112], ["O", 0.3417, 0.1591, 0.9644], ["N", 0.4165, 0.3259, 0.6884], ["In", 0.324, 0.5195, 0.936], ["In", 0.654, 0.6861, 0.6447], ["O", 0.8779, 0.7466, 0.9117], ["In", 0.5463, 0.0098, 0.7816], ["In", 0.5347, 0.7355, 0.8763], ["In", 0.8887, 0.7282, 0.7617], ["O", 0.1583, 0.5563, 0.8372], ["N", 0.1338, 0.3201, 0.6209], ["In", 0.6037, 0.5388, 0.7086], ["O", 0.0023, 0.0723, 0.7786], ["N", 0.775, 0.7456, 0.7262], ["In", 0.0458, 0.3249, 0.8241], ["O", 0.6499, 0.8871, 0.7767], ["N", 0.1948, 0.2799, 0.7433], ["Ti", 0.986, 0.189, 0.7545], ["O", 0.2442, 0.0468, 0.7961], ["O", 0.3063, 0.6551, 0.9668], ["N", 0.4736, 0.7393, 0.9183], ["N", 0.5087, 0.0026, 0.6218], ["In", 0.8551, 0.1077, 0.8729], ["O", 0.4636, 0.1179, 0.8604], ["O", 0.3297, 0.6689, 0.6192], ["O", 0.3441, 0.3114, 0.8595], ["In", 0.9771, 0.3143, 0.9385], ["In", 0.1569, 0.134, 0.9423], ["Ti", 0.3646, 0.0283, 0.8242], ["In", 0.5252, 0.3503, 0.6479], ["In", 0.6393, 0.3519, 0.7735], ["O", 0.6299, 0.1445, 0.9147], ["In", 0.3107, 0.4857, 0.6415], ["O", 0.147, 0.4186, 0.6757], ["O", 0.2384, 0.3582, 0.8036], ["O", 0.0527, 0.9071, 0.7359], ["Ti", 0.3394, 0.1716, 0.8796], ["Ti", 0.3212, 0.6696, 0.8161], ["O", 0.8329, 0.4735, 0.9092], ["In", 0.9819, 0.355, 0.6435], ["O", 0.6569, 0.3275, 0.9649], ["O", 0.4992, 0.518, 0.963], ["N", 0.9519, 0.6595, 0.8628], ["O", 0.7049, 0.5525, 0.6693], ["In", 0.9754, 0.6521, 0.9402], ["O", 0.9493, 0.492, 0.6737], ["O", 0.3294, 0.1722, 0.6217], ["N", 0.8873, 0.3124, 0.8554], ["In", 0.4639, 0.4411, 0.8268], ["O", 0.9891, 0.9833, 0.9655], ["O", 0.1548, 0.8176, 0.9649], ["Ti", 0.4849, 0.2056, 0.7093]]}, "structure_after_r2scan": {"lattice_angstrom": [[9.228, 5.328, 0.0], [-9.228, 5.328, 0.0], [0.0, 0.0, 46.929]], "sites_fractional": [["Si", 0.9986, 0.5037, 0.5832], ["Si", 0.1653, 0.8336, 0.5859], ["Si", 0.0011, 0.0008, 0.5826], ["Si", 0.1604, 0.3305, 0.5852], ["Si", 0.3326, 0.6667, 0.5836], ["Si", 0.334, 0.1687, 0.5855], ["Si", 0.5006, 0.5011, 0.5847], ["Si", 0.6687, 0.8379, 0.5837], ["Si", 0.5015, 0.0013, 0.5849], ["Si", 0.6682, 0.3325, 0.5847], ["Si", 0.8326, 0.6691, 0.5833], ["Si", 0.8317, 0.1688, 0.5814], ["C", 0.1673, 0.6693, 0.5709], ["C", 0.333, 0.0008, 0.5722], ["C", 0.1679, 0.1676, 0.5709], ["C", 0.3316, 0.4988, 0.5714], ["C", 0.5, 0.8341, 0.571], ["C", 0.5008, 0.3339, 0.5717], ["C", 0.6659, 0.6691, 0.5708], ["C", 0.8348, 0.0024, 0.57], ["C", 0.6648, 0.1664, 0.5698], ["C", 0.8314, 0.5014, 0.5705], ["C", 0.0009, 0.8339, 0.5706], ["C", 0.9984, 0.3358, 0.5702], ["Si", 0.1668, 0.6676, 0.5305], ["Si", 0.333, 0.9999, 0.5311], ["Si", 0.1674, 0.1671, 0.5306], ["Si", 0.3329, 0.4994, 0.5308], ["Si", 0.4999, 0.8334, 0.5305], ["Si", 0.5, 0.3331, 0.5309], ["Si", 0.6661, 0.6669, 0.5304], ["Si", 0.8336, 0.0002, 0.5299], ["Si", 0.6658, 0.1666, 0.53], ["Si", 0.8325, 0.4998, 0.5303], ["Si", 0.0008, 0.8333, 0.5303], ["Si", 0.0001, 0.334, 0.5301], ["C", 0.1667, 0.5, 0.517], ["C", 0.3333, 0.8333, 0.517], ["C", 0.1667, 1.0, 0.517], ["C", 0.3333, 0.3333, 0.517], ["C", 0.5, 0.6667, 0.517], ["C", 0.5, 0.1667, 0.517], ["C", 0.6667, 0.5, 0.517], ["C", 0.8333, 0.8333, 0.517], ["C", 0.6667, 1.0, 0.517], ["C", 0.8333, 0.3333, 0.517], ["C", 0.0, 0.6667, 0.517], ["C", 0.0, 0.1667, 0.517], ["Si", 0.1667, 0.5, 0.4766], ["Si", 0.3333, 0.8333, 0.4766], ["Si", 0.1667, 1.0, 0.4766], ["Si", 0.3333, 0.3333, 0.4766], ["Si", 0.5, 0.6667, 0.4766], ["Si", 0.5, 0.1667, 0.4766], ["Si", 0.6667, 0.5, 0.4766], ["Si", 0.8333, 0.8333, 0.4766], ["Si", 0.6667, 1.0, 0.4766], ["Si", 0.8333, 0.3333, 0.4766], ["Si", 0.0, 0.6667, 0.4766], ["Si", 0.0, 0.1667, 0.4766], ["C", 0.1667, 0.6667, 0.4632], ["C", 0.3333, 0.0, 0.4632], ["C", 0.1667, 0.1667, 0.4632], ["C", 0.3333, 0.5, 0.4632], ["C", 0.5, 0.8333, 0.4632], ["C", 0.5, 0.3333, 0.4632], ["C", 0.6667, 0.6667, 0.4632], ["C", 0.8333, 0.0, 0.4632], ["C", 0.6667, 0.1667, 0.4632], ["C", 0.8333, 0.5, 0.4632], ["C", 0.0, 0.8333, 0.4632], ["C", 0.0, 0.3333, 0.4632], ["Si", 0.1667, 0.6667, 0.423], ["Si", 0.3333, 0.0, 0.423], ["Si", 0.1667, 0.1667, 0.423], ["Si", 0.3333, 0.5, 0.423], ["Si", 0.5, 0.8333, 0.423], ["Si", 0.5, 0.3333, 0.423], ["Si", 0.6667, 0.6667, 0.423], ["Si", 0.8333, 0.0, 0.423], ["Si", 0.6667, 0.1667, 0.423], ["Si", 0.8333, 0.5, 0.423], ["Si", 0.0, 0.8333, 0.423], ["Si", 0.0, 0.3333, 0.423], ["C", 1.0, 0.5, 0.4097], ["C", 0.1667, 0.8333, 0.4097], ["C", 0.0, 0.0, 0.4097], ["C", 0.1667, 0.3333, 0.4097], ["C", 0.3333, 0.6667, 0.4097], ["C", 0.3333, 0.1667, 0.4097], ["C", 0.5, 0.5, 0.4097], ["C", 0.6667, 0.8333, 0.4097], ["C", 0.5, 1.0, 0.4097], ["C", 0.6667, 0.3333, 0.4097], ["C", 0.8333, 0.6667, 0.4097], ["C", 0.8333, 0.1667, 0.4097], ["Si", 1.0, 0.5, 0.3693], ["Si", 0.1667, 0.8333, 0.3693], ["Si", 0.0, 0.0, 0.3693], ["Si", 0.1667, 0.3333, 0.3693], ["Si", 0.3333, 0.6667, 0.3693], ["Si", 0.3333, 0.1667, 0.3693], ["Si", 0.5, 0.5, 0.3693], ["Si", 0.6667, 0.8333, 0.3693], ["Si", 0.5, 1.0, 0.3693], ["Si", 0.6667, 0.3333, 0.3693], ["Si", 0.8333, 0.6667, 0.3693], ["Si", 0.8333, 0.1667, 0.3693], ["C", 0.1667, 0.6667, 0.3559], ["C", 0.3333, 0.0, 0.3559], ["C", 0.1667, 0.1667, 0.3559], ["C", 0.3333, 0.5, 0.3559], ["C", 0.5, 0.8333, 0.3559], ["C", 0.5, 0.3333, 0.3559], ["C", 0.6667, 0.6667, 0.3559], ["C", 0.8333, 0.0, 0.3559], ["C", 0.6667, 0.1667, 0.3559], ["C", 0.8333, 0.5, 0.3559], ["C", 0.0, 0.8333, 0.3559], ["C", 0.0, 0.3333, 0.3559], ["H", 0.1667, 0.6667, 0.3331], ["H", 0.3333, 0.0, 0.3331], ["H", 0.1667, 0.1667, 0.3331], ["H", 0.3333, 0.5, 0.3331], ["H", 0.5, 0.8333, 0.3331], ["H", 0.5, 0.3333, 0.3331], ["H", 0.6667, 0.6667, 0.3331], ["H", 0.8333, 0.0, 0.3331], ["H", 0.6667, 0.1667, 0.3331], ["H", 0.8333, 0.5, 0.3331], ["H", 0.0, 0.8333, 0.3331], ["H", 0.0, 0.3333, 0.3331], ["Si", 0.0, 0.4978, 0.0001], ["Si", 0.1651, 0.8308, 0.0], ["Si", 0.9983, 0.9955, 0.9996], ["Si", 0.1695, 0.3303, 0.998], ["Si", 0.33, 0.6641, 0.0011], ["Si", 0.3368, 0.1642, 0.9994], ["Si", 0.5009, 0.5021, 0.9986], ["Si", 0.6694, 0.8346, 0.0005], ["Si", 0.4984, 0.9987, 0.9988], ["Si", 0.667, 0.3324, 0.0], ["Si", 0.8312, 0.664, 0.0009], ["Si", 0.8327, 0.1663, 0.0014], ["C", 0.1646, 0.6649, 0.014], ["C", 0.3328, 0.9975, 0.0131], ["C", 0.1682, 0.1643, 0.0123], ["C", 0.3332, 0.4978, 0.0126], ["C", 0.4999, 0.8324, 0.0127], ["C", 0.5006, 0.3346, 0.0125], ["C", 0.666, 0.6662, 0.0133], ["C", 0.8342, 0.0, 0.0138], ["C", 0.6647, 0.165, 0.0136], ["C", 0.8336, 0.4981, 0.0134], ["C", 0.9986, 0.8302, 0.0135], ["C", 0.0031, 0.3326, 0.0128], ["Si", 0.1659, 0.6663, 0.0538], ["Si", 0.3332, 0.9995, 0.0534], ["Si", 0.167, 0.1664, 0.053], ["Si", 0.3331, 0.4989, 0.0532], ["Si", 0.5001, 0.8337, 0.0533], ["Si", 0.4999, 0.3337, 0.0531], ["Si", 0.6662, 0.6664, 0.0536], ["Si", 0.8335, 0.9999, 0.0538], ["Si", 0.6656, 0.166, 0.0536], ["Si", 0.8334, 0.4995, 0.0536], ["Si", 0.9999, 0.8328, 0.0536], ["Si", 0.0012, 0.3335, 0.0534], ["C", 0.1667, 0.5, 0.067], ["C", 0.3333, 0.8333, 0.067], ["C", 0.1667, 1.0, 0.067], ["C", 0.3333, 0.3333, 0.067], ["C", 0.5, 0.6667, 0.067], ["C", 0.5, 0.1667, 0.067], ["C", 0.6667, 0.5, 0.067], ["C", 0.8333, 0.8333, 0.067], ["C", 0.6667, 1.0, 0.067], ["C", 0.8333, 0.3333, 0.067], ["C", 0.0, 0.6667, 0.067], ["C", 0.0, 0.1667, 0.067], ["Si", 0.1667, 0.5, 0.1073], ["Si", 0.3333, 0.8333, 0.1073], ["Si", 0.1667, 1.0, 0.1073], ["Si", 0.3333, 0.3333, 0.1073], ["Si", 0.5, 0.6667, 0.1073], ["Si", 0.5, 0.1667, 0.1073], ["Si", 0.6667, 0.5, 0.1073], ["Si", 0.8333, 0.8333, 0.1073], ["Si", 0.6667, 1.0, 0.1073], ["Si", 0.8333, 0.3333, 0.1073], ["Si", 0.0, 0.6667, 0.1073], ["Si", 0.0, 0.1667, 0.1073], ["C", 0.1667, 0.6667, 0.1207], ["C", 0.3333, 0.0, 0.1207], ["C", 0.1667, 0.1667, 0.1207], ["C", 0.3333, 0.5, 0.1207], ["C", 0.5, 0.8333, 0.1207], ["C", 0.5, 0.3333, 0.1207], ["C", 0.6667, 0.6667, 0.1207], ["C", 0.8333, 0.0, 0.1207], ["C", 0.6667, 0.1667, 0.1207], ["C", 0.8333, 0.5, 0.1207], ["C", 0.0, 0.8333, 0.1207], ["C", 0.0, 0.3333, 0.1207], ["Si", 0.1667, 0.6667, 0.161], ["Si", 0.3333, 0.0, 0.161], ["Si", 0.1667, 0.1667, 0.161], ["Si", 0.3333, 0.5, 0.161], ["Si", 0.5, 0.8333, 0.161], ["Si", 0.5, 0.3333, 0.161], ["Si", 0.6667, 0.6667, 0.161], ["Si", 0.8333, 0.0, 0.161], ["Si", 0.6667, 0.1667, 0.161], ["Si", 0.8333, 0.5, 0.161], ["Si", 0.0, 0.8333, 0.161], ["Si", 0.0, 0.3333, 0.161], ["C", 1.0, 0.5, 0.1743], ["C", 0.1667, 0.8333, 0.1743], ["C", 0.0, 0.0, 0.1743], ["C", 0.1667, 0.3333, 0.1743], ["C", 0.3333, 0.6667, 0.1743], ["C", 0.3333, 0.1667, 0.1743], ["C", 0.5, 0.5, 0.1743], ["C", 0.6667, 0.8333, 0.1743], ["C", 0.5, 1.0, 0.1743], ["C", 0.6667, 0.3333, 0.1743], ["C", 0.8333, 0.6667, 0.1743], ["C", 0.8333, 0.1667, 0.1743], ["Si", 1.0, 0.5, 0.2146], ["Si", 0.1667, 0.8333, 0.2146], ["Si", 0.0, 0.0, 0.2146], ["Si", 0.1667, 0.3333, 0.2146], ["Si", 0.3333, 0.6667, 0.2146], ["Si", 0.3333, 0.1667, 0.2146], ["Si", 0.5, 0.5, 0.2146], ["Si", 0.6667, 0.8333, 0.2146], ["Si", 0.5, 1.0, 0.2146], ["Si", 0.6667, 0.3333, 0.2146], ["Si", 0.8333, 0.6667, 0.2146], ["Si", 0.8333, 0.1667, 0.2146], ["C", 0.1667, 0.6667, 0.2281], ["C", 0.3333, 0.0, 0.2281], ["C", 0.1667, 0.1667, 0.2281], ["C", 0.3333, 0.5, 0.2281], ["C", 0.5, 0.8333, 0.2281], ["C", 0.5, 0.3333, 0.2281], ["C", 0.6667, 0.6667, 0.2281], ["C", 0.8333, 0.0, 0.2281], ["C", 0.6667, 0.1667, 0.2281], ["C", 0.8333, 0.5, 0.2281], ["C", 0.0, 0.8333, 0.2281], ["C", 0.0, 0.3333, 0.2281], ["H", 0.1667, 0.6667, 0.2509], ["H", 0.3333, 0.0, 0.2509], ["H", 0.1667, 0.1667, 0.2509], ["H", 0.3333, 0.5, 0.2509], ["H", 0.5, 0.8333, 0.2509], ["H", 0.5, 0.3333, 0.2509], ["H", 0.6667, 0.6667, 0.2509], ["H", 0.8333, 0.0, 0.2509], ["H", 0.6667, 0.1667, 0.2509], ["H", 0.8333, 0.5, 0.2509], ["H", 0.0, 0.8333, 0.2509], ["H", 0.0, 0.3333, 0.2509], ["In", 0.2394, 0.1031, 0.7564], ["In", 0.0558, 0.5263, 0.8784], ["O", 0.3479, 0.0433, 0.7245], ["O", 0.2649, 0.561, 0.7216], ["O", 0.2227, 0.9896, 0.8501], ["N", 0.5208, 0.4404, 0.7807], ["N", 0.7162, 0.9241, 0.8558], ["Ti", 0.4256, 0.7047, 0.7047], ["O", 0.6295, 0.5934, 0.8957], ["O", 0.9706, 0.3373, 0.7257], ["In", 0.6987, 0.2616, 0.8474], ["In", 0.6887, 0.0055, 0.9382], ["N", 0.5832, 0.1885, 0.8075], ["O", 0.8295, 0.1707, 0.9668], ["O", 0.9925, 0.3115, 0.7822], ["N", 0.0867, 0.6617, 0.7302], ["N", 0.4028, 0.8711, 0.8131], ["O", 0.9965, 0.4938, 0.9647], ["N", 0.6738, 0.3154, 0.6216], ["In", 0.0898, 0.8577, 0.8855], ["N", 0.0618, 0.8319, 0.6814], ["In", 0.0759, 0.0012, 0.8187], ["O", 0.459, 0.2559, 0.9116], ["O", 0.4754, 0.6462, 0.6727], ["O", 0.8997, 0.1146, 0.9166], ["N", 0.898, 0.7985, 0.8042], ["In", 0.8914, 0.6121, 0.8226], ["O", 0.0798, 0.0941, 0.6789], ["O", 0.6932, 0.4657, 0.8476], ["Ti", 0.6883, 0.8372, 0.7394], ["In", 0.9592, 0.6525, 0.6484], ["O", 0.8302, 0.6767, 0.6182], ["O", 0.9938, 0.5127, 0.6179], ["O", 0.8231, 0.1676, 0.6169], ["O", 0.6403, 0.3748, 0.7288], ["O", 0.8212, 0.6543, 0.9658], ["In", 0.0704, 0.5245, 0.7659], ["O", 0.0422, 0.1386, 0.8432], ["N", 0.5018, 0.0058, 0.9614], ["O", 0.8701, 0.0388, 0.7286], ["In", 0.3438, 0.8232, 0.9384], ["O", 0.6536, 0.1536, 0.7493], ["O", 0.6849, 0.8546, 0.6189], ["N", 0.1581, 0.8301, 0.6239], ["O", 0.2931, 0.5943, 0.7801], ["Ti", 0.7877, 0.5705, 0.8866], ["N", 0.5886, 0.1587, 0.6808], ["O", 0.1797, 0.0651, 0.9021], ["In", 0.8631, 0.0259, 0.6437], ["O", 0.3108, 0.7895, 0.6874], ["N", 0.5054, 0.5049, 0.6216], ["O", 0.8067, 0.8599, 0.6731], ["In", 0.2274, 0.2939, 0.6984], ["O", 0.1681, 0.7412, 0.9095], ["Ti", 0.0791, 0.5031, 0.7051], ["Ti", 0.3527, 0.4424, 0.7712], ["N", 0.1749, 0.3271, 0.96], ["Ti", 0.9504, 0.9044, 0.7004], ["In", 0.1632, 0.0131, 0.6454], ["In", 0.6808, 0.685, 0.938], ["O", 0.143, 0.4522, 0.9088], ["O", 1.0, 0.9969, 0.6179], ["In", 0.721, 0.8237, 0.8183], ["O", 0.8321, 0.1697, 0.6684], ["O", 0.5851, 0.8922, 0.7159], ["O", 0.6821, 0.8415, 0.9653], ["In", 0.3426, 0.8375, 0.6433], ["Ti", 0.6587, 0.1597, 0.6419], ["N", 0.5047, 0.6503, 0.8315], ["In", 0.7466, 0.1407, 0.7104], ["Ti", 0.5403, 0.1922, 0.94], ["N", 0.8856, 0.5316, 0.7813], ["O", 0.5239, 0.6426, 0.7328], ["Ti", 0.1852, 0.8394, 0.7115], ["O", 0.3483, 0.1605, 0.9641], ["N", 0.4315, 0.3239, 0.6873], ["In", 0.3332, 0.5208, 0.9369], ["In", 0.6667, 0.6863, 0.6445], ["O", 0.8931, 0.7502, 0.9112], ["In", 0.5778, 0.0137, 0.7836], ["In", 0.5552, 0.738, 0.8765], ["In", 0.9189, 0.73, 0.7605], ["O", 0.1885, 0.5605, 0.8384], ["N", 0.1428, 0.3204, 0.6213], ["In", 0.6332, 0.5446, 0.7089], ["O", 0.028, 0.0759, 0.7789], ["N", 0.8007, 0.7508, 0.7265], ["In", 0.0724, 0.3294, 0.8252], ["O", 0.6719, 0.8835, 0.7769], ["N", 0.2174, 0.2833, 0.7436], ["Ti", 0.0074, 0.1906, 0.7553], ["O", 0.2702, 0.0469, 0.7958], ["O", 0.3146, 0.6581, 0.9665], ["N", 0.4879, 0.7408, 0.9181], ["N", 0.515, 0.0047, 0.6219], ["In", 0.8822, 0.1104, 0.8733], ["O", 0.4844, 0.1218, 0.8611], ["O", 0.3333, 0.6677, 0.6191], ["O", 0.3646, 0.3147, 0.8589], ["In", 0.9879, 0.3189, 0.9393], ["In", 0.1625, 0.1351, 0.9422], ["Ti", 0.3899, 0.0321, 0.8248], ["In", 0.5328, 0.3521, 0.6464], ["In", 0.6648, 0.3485, 0.773], ["O", 0.6373, 0.1445, 0.9149], ["In", 0.3214, 0.4886, 0.6411], ["O", 0.1652, 0.423, 0.6764], ["O", 0.2617, 0.3562, 0.804], ["O", 0.0792, 0.9184, 0.7348], ["Ti", 0.3572, 0.1752, 0.8796], ["Ti", 0.3486, 0.6724, 0.8167], ["O", 0.8476, 0.4768, 0.9092], ["In", 0.9945, 0.3565, 0.6442], ["O", 0.6637, 0.3281, 0.965], ["O", 0.5052, 0.5189, 0.9631], ["N", 0.9719, 0.6622, 0.8629], ["O", 0.7202, 0.5521, 0.6688], ["In", 0.9864, 0.6578, 0.9409], ["O", 0.9721, 0.5008, 0.6744], ["O", 0.3368, 0.1738, 0.6213], ["N", 0.912, 0.316, 0.8561], ["In", 0.4911, 0.443, 0.8266], ["O", 0.9945, 0.9852, 0.9653], ["O", 0.1632, 0.8223, 0.9649], ["Ti", 0.5018, 0.2121, 0.7076]]}, "definitions": "The barrier for holes is the channel's valence edge less the insulator's, and that for electrons is the insulator's conduction edge less the channel's. By our own rule, the glass's valence edge passes over one filled level for every 20 anions, which in oxides usually puts it 0.2 to 0.7 eV under the highest, and with nitrogen can put it further. Its conduction edge passes over up to as many empty levels that are spread over fewer than ten atoms.", "notes_on_the_results": {"known_limit": "Against 12 measured cases on GaN and SiC, ten of this method's conduction edges were within about 0.8 eV, as often high as low. MgO's was about 3 eV too low, and that of an oxide of Al and Ti 1.5 eV too high. So a change in the barrier for electrons between insulators was no better than predicting none. "}, "run_times": ["r²SCAN and HSE06 on the channel's crystal (8 atoms): 8 s on 16 vCPUs (Intel Xeon).", "melt, quench and vibrations of the glass with PET-MAD, 6 runs (112 atoms): 2,014 to 2,406 s each on 4 vCPUs (AMD EPYC).", "r²SCAN relaxation of the glass in the DFT code, 6 runs (112 atoms): 240 to 973 s each on 16 vCPUs (AMD EPYC, Intel Xeon).", "levels of the glass in the DFT code, once with HSE06 and twice with dielectric-dependent PBE0, 6 runs (112 atoms): 362 to 804 s each on 16 vCPUs (AMD EPYC, Intel Xeon).", "melt and quench of the insulator on the channel with PET-MAD, 10 runs (293 atoms): 785 to 4,073 s each on 16 vCPUs (AMD EPYC, Intel Xeon).", "r²SCAN relaxation of the stack in the DFT code, 10 runs (389 atoms): 314 to 1,133 s each on 16 vCPUs (AMD EPYC, Intel Xeon)."]}